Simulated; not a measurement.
{"formula": "FeAu3O6", "space_group": "C2/m", "property": "dielectric response", "method": {"name": "r²SCAN+U (U = 2.5 eV on Fe) finite displacements for the vibrations and the Born charges, by forces and Berry phases, and HSE06 perturbation theory for the electronic permittivity, at 0 K, in its magnetic order", "program": "dft", "known_error": "In our tests of this method on magnetic insulators in which HSE06 gave a value, most of them with a U, the electronic permittivity was typically 5% from the measured one (12 crystals, whose mean errors reached 10%), and the static one typically 7% (15, many measured at room temperature, whose mean errors reached 21%)."}, "notes": ["Perturbation theory here doesn't take r²SCAN with spin, so the electronic permittivity is HSE06's, on the same structure.", "The indices and the reflectance, at normal incidence, hold well below the gap and above the vibrations, and the polarisability is by Clausius and Mossotti's relation. A single permittivity is a mean over directions, and the single index and the reflectance follow from the mean electronic permittivity. The principal indices are listed lowest first, and the birefringence is their spread.", "Tensors have x along a and y in the plane of a and b, and a Born tensor is that of the atom at its site's listed position, with a row for each direction of the field. An element's sites are numbered in the structure's order.", "The listed frequencies are harmonic, at Γ and transverse, with each degenerate set given once. Stability away from Γ wasn't calculated.", "The values leave out spin–orbit coupling.", "The remaining notes are on the crystal's structure and ground state.", "In our tests on oxides, the gap in r²SCAN with a U missed measured ones by 0.5 eV on average, and was about as often too wide as too narrow.", "r²SCAN+U can choose the wrong magnetic order, or give one to a crystal that really has none."], "caution": "Some of these results are doubtful; see the notes after them.", "structure": {"cell": {"a": 9.36, "b": 6.309, "c": 4.382, "beta": 90.78}, "sites": [["Fe", "2a", 0, 0, 0], ["Au", "2b", 0, 0.5, 0], ["Au", "4f", 0.25, 0.25, 0.5], ["O", "4i", 0.1721, 0, 0.7172], ["O", "8j", 0.0837, 0.2486, 0.217]], "relaxed_in": "r²SCAN+U (U = 2.5 eV on Fe)", "starting_structure": "a guess, made by putting other elements into another crystal's structure, and relaxing or resizing it with learned potentials"}, "values": {"static_permittivity": 11.4, "electronic_permittivity": 6.56, "ionic_permittivity": 4.86, "refractive_index": 2.56, "principal_refractive_indices": [2.122, 2.749, 2.759], "birefringence": 0.637, "reflectance_below_the_gap": 0.192, "electronic_polarisability_Å3_per_formula_unit": 20.1, "static_permittivity_tensor": [[11.1, 0, 0.6], [0, 12.2, 0], [0.6, 0, 11.0]], "electronic_permittivity_tensor": [[6.15, 0, 1.55], [0, 7.56, 0], [1.55, 0, 5.96]], "born_charges_e": [{"site": "Fe", "mean": 4.54, "tensor": [[4.32, 0, -0.35], [0, 5.25, 0], [-0.94, 0, 4.06]]}, {"site": "Au1", "mean": 1.88, "tensor": [[0.77, 0, 0.76], [0, 3.6, 0], [0.44, 0, 1.27]]}, {"site": "Au2", "mean": 2.07, "tensor": [[2.46, 0.89, 1.18], [0.91, 1.57, -1.42], [1.44, -0.74, 2.2]]}, {"site": "O1", "mean": -1.74, "tensor": [[-1.47, 0, 0.84], [0, -2.42, 0], [0.89, 0, -1.33]]}, {"site": "O2", "mean": -1.77, "tensor": [[-1.77, 0.25, -1.11], [0.35, -1.79, 0.15], [-1.04, 0.03, -1.76]]}], "infrared_active_frequencies_cm-1": [103, 113, 135, 142, 159, 171, 229, 234, 263, 264, 318, 325, 578, 602, 629, 634, 666, 722], "permittivity_that_each_adds": [0.06, 0.26, 0.01, 0.59, 0.36, 0.76, 0.08, 0.76, 0.01, 0.14, 0.08, 0.27, 0.02, 0.5, 0.2, 0.12, 0.63, 0.01], "other_optical_frequencies_cm-1": [134, 152, 268, 501, 522, 591, 617, 657, 728], "highest_polar_longitudinal_frequency_cm-1": 746}, "ground_state": {"method": "r²SCAN+U", "program": "dft", "energy_above_hull_meV_per_atom": 0, "magnetic_order": "antiferromagnetic"}, "notes_on_the_results": {"notes": ["Of the 4.86 that the ions add to the mean permittivity, 0.76 comes from the vibration at 234 cm⁻¹ (kinetic energy 38% Fe, 35% Au and 27% O), 0.76 from that at 171 cm⁻¹ (56% Fe and 44% Au) and 0.63 from that at 666 cm⁻¹ (91% O). The lowest vibration that adds 0.1 or more is at 113 cm⁻¹ (95% Au), and adds 0.26. The polar vibrations' mean frequency, weighted by what each adds and taken over inverse squares, is 205 cm⁻¹.", "The lowest optical vibration's kinetic energy is 93% Au, and the highest one's 100% O.", "Where the gap without exact exchange is narrow or closed, as it is here, HSE06's electronic permittivity can be far off.", "The structure's symmetry forbids piezoelectricity.", "For comparison, the crystal was relaxed again and calculated wholly in PBEsol, with a U of 3.5 eV on Fe. Its volume there is 0.9% smaller. Its gap on the k-mesh is then 0.83 eV. That gives a mean electronic permittivity of 9.45 and a static one of 14.6, with the lowest vibration at 98 cm⁻¹. That relaxation, and any run in PBEsol with phonons or Berry phases, count in this record's times, but not in its values."]}, "run_times": {"this_property": ["r²SCAN+U finite-difference Γ-point phonons with their ground state (20 atoms, 96 k-points, spin-polarised): 9.9 min on 16 vCPUs (AMD EPYC).", "r²SCAN+U single point with Berry-phase polarisation, 18 runs (20 atoms, 245 k-points, spin-polarised): 29 to 78 s each on 16 vCPUs (AMD EPYC), summing to 19 min.", "HSE06 single point (20 atoms, 32 k-points, spin-polarised): 38 s on 16 vCPUs (AMD EPYC).", "HSE06 DFPT permittivity and Born charges with their ground state (20 atoms, 32 k-points, further k-points of its own for the field's response, spin-polarised): 7.8 min on 32 vCPUs (AMD EPYC).", "PBEsol+U single point (20 atoms, 48 k-points, spin-polarised): 20 s on 4 vCPUs (AMD EPYC).", "PBEsol+U single point, 2 runs (20 atoms, spin-polarised): 16 s (144 k-points) and 17 s (192 k-points) on 16 vCPUs (AMD EPYC).", "PBEsol+U relaxation (20 atoms, 75 k-points, spin-polarised, 6 steps): 15 s on 16 vCPUs (AMD EPYC).", "PBEsol+U single point with band energies, 3 runs (20 atoms, 144 k-points, spin-polarised): from 15 s (bands at 15 k-points) to 34 s (bands at 145 k-points) on 16 vCPUs (AMD EPYC), summing to 69 s.", "PBEsol+U DFPT Γ-point phonons, permittivity and Born charges with their ground state (20 atoms, 96 k-points, further k-points of its own for the field's response, spin-polarised): 4.0 min on 16 vCPUs (AMD EPYC).", "Together these used 14 vCPU-hours."]}}